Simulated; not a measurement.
{"formula": "Ca3Cu2Sn3", "space_group": "Cmcm", "property": "relaxed structure and formation energy", "method": {"name": "r²SCAN", "program": "dft", "known_error": "On alloys and other crystals with few anions or none in our tests, it missed measured formation enthalpies by 0.05 eV per atom and volumes by 1.5% on average. Its competing phases and elements may have used any of our builds. Put on one zero, their energies agreed within 0.13 meV per atom in nine of ten, but about one magnetic run in fifty ended in another state."}, "notes": ["A learned potential took the relaxation's first steps, and DFT finished it. No distortion of lower symmetry was looked for, except any that an order of spins or orbitals brings, so the crystal may be unstable against one.", "The values with spin–orbit coupling rest on a further run, with no atom moved. All the others leave it out.", "The hull is built from a list of measured and predicted phases of these elements, in the same method. Most of those were relaxed by a learned potential and then loosely by DFT, which in a few left the potential's cell as it was.", "In our tests the cohesive energies of 22 transition metals missed by 0.4 eV per atom on average, and a compound carries its elements' errors in proportion.", "The states at the Fermi level are averaged over about 0.1 eV.", "A label such as Ca1 counts that element's sites, in the structure's order.", "The formation energy is relative to fcc Ca, fcc Cu and grey Sn.", "Our list of phases has no other structure of this formula, so none was compared.", "r²SCAN puts grey tin, the reference for Sn, about 0.1 eV per atom too far below white tin, the metal (against the real difference in Mehl et al., arXiv:2010.07168). So a metal's formation energy can be about 0.1 eV too high for each Sn atom, as our fit to measured intermetallics also finds, with a wide scatter. That changes its energy above the hull only where elemental Sn is a competing phase."], "values": {"formation_energy_eV_per_atom": -0.55, "energy_above_hull_meV_per_atom": 14, "cohesive_energy_eV_per_atom": 3.53, "band_gap_eV": 0.0, "states_at_fermi_level_per_eV_per_atom": 0.35, "unenhanced_sommerfeld_coefficient_mJ_per_K2_per_mol_of_atoms": 0.83, "density_g_per_cm3": 5.2, "volume_Å3_per_atom": 24.07, "magnetic_order": "none", "formation_energy_with_spin_orbit_eV_per_atom": -0.551, "band_gap_with_spin_orbit_eV": 0.0, "states_at_fermi_level_with_spin_orbit_per_eV_per_atom": 0.35, "dimensions_of_bonding": 3, "is_polar": false, "nearest_neighbours_Å": {"Cu–Sn": 2.63, "Ca–Sn": 3.19, "Ca–Cu": 3.21}, "neighbours": {"Ca1": "5 Sn (2 at 3.19, 2 at 3.25 and 1 at 3.29 Å), 4 Cu at 3.33 Å and 6 Ca (2 at 3.77 and 4 at 3.95 Å)", "Ca2": "4 Cu (2 at 3.21, 1 at 3.27 and 1 at 3.51 Å), 7 Sn at 3.23 to 3.45 Å and 4 Ca (1 at 3.77, 1 at 3.89 and 2 at 3.95 Å)", "Cu": "4 Sn (2 at 2.63, 1 at 2.69 and 1 at 2.80 Å) and 6 Ca at 3.21 to 3.51 Å", "Sn1": "2 Cu at 2.69 Å (117° apart) and 7 Ca (2 at 3.19, 4 at 3.23 and 1 at 3.29 Å)", "Sn2": "3 Cu (2 at 2.63 and 1 at 2.80 Å), 1 Sn at 3.02 Å and 6 Ca at 3.24 to 3.45 Å"}, "shortest_distances_of_other_pairs_Å": {"Cu–Cu": 3.93}, "lowest_mixture_of_other_formulas": [{"formula": "Ca3CuSn3", "space_group": "C2/m", "share_of_atoms": 0.875, "formation_energy_eV_per_atom": -0.644, "structure_is_from": "Alexandria"}, {"formula": "Cu", "share_of_atoms": 0.125}], "energy_above_that_mixture_meV_per_atom": 14}, "structure": {"cell": {"a": 4.537, "b": 11.067, "c": 15.338}, "sites": [["Ca", "4c", 0, 0.1332, 0.25], ["Ca", "8f", 0, 0.414, 0.1105], ["Cu", "8f", 0, 0.2906, 0.6006], ["Sn", "4c", 0, 0.836, 0.25], ["Sn", "8f", 0, 0.1256, 0.038]], "relaxed_in": "r²SCAN", "before_relaxation": {"source": "a calculated one from the Alexandria database", "space_group": "Cmcm", "cell": {"a": 4.579, "b": 11.114, "c": 15.448}, "sites": [["Ca", "4c", 0, 0.1356, 0.25], ["Ca", "8f", 0, 0.4152, 0.111], ["Cu", "8f", 0, 0.2901, 0.6018], ["Sn", "4c", 0, 0.8397, 0.25], ["Sn", "8f", 0, 0.1257, 0.038]]}}, "notes_on_the_results": {"notes": ["The relaxed crystal is itself among the listed phases, one from Alexandria.", "No moments survive from a start with parallel spins."]}, "run_times": {"relaxation_and_ground_state": ["The learned potential PET-MAD, first guess at the structure, which DFT may not use (16 atoms): 12 s on 4 vCPUs (AMD EPYC).", "r²SCAN single point, 2 runs (16 atoms): 27 s (96 k-points, light settings) and 28 s (30 k-points, spin-polarised) on 4 vCPUs (AMD EPYC).", "r²SCAN single point, 2 runs (16 atoms): 15 s (96 k-points, spin-polarised, light settings) and 23 s (288 k-points) on 16 vCPUs (AMD EPYC).", "r²SCAN relaxation (16 atoms, 120 k-points, 6 steps): 23 s on 16 vCPUs (AMD EPYC).", "r²SCAN single point with band energies (16 atoms, 120 k-points, bands at 150 k-points): 36 s on 16 vCPUs (AMD EPYC).", "r²SCAN single point with density of states (16 atoms, 54 k-points, 432-point k-mesh for the density of states): 20 s on 16 vCPUs (AMD EPYC).", "r²SCAN+SOC single point with density of states (16 atoms, 54 k-points, 432-point k-mesh for the density of states): 68 s on 16 vCPUs (AMD EPYC).", "Together these used 54 vCPU-minutes."]}}